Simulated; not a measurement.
{"formula": "Zr2TiIr3", "space_group": "Imma", "property": "plasma frequency and Fermi velocity", "method": {"name": "r²SCAN", "program": "The DFT code and BoltzTraP2 26.3.1", "known_error": "In our tests on 28 metals, its plasma frequencies missed the measured ones by 13% in the median and were mostly too high, most of all in the magnets Fe and FeSn, at 1.7 and 2.6 times the measured."}, "notes": ["The sums over the Fermi surface are at 300 K, without spin–orbit coupling. The plasma frequency is Drude's, unscreened. All electrons are taken to have one mean free path λ, which isn't calculated. Correlations that make electrons heavier are left out.", "These are the figures of the magnetic order that is given, and can change much with that order."], "caution": "Some of these results are doubtful; see the notes after them.", "values": {"plasma_frequency_eV": 3.34, "rms_fermi_velocity_1e5_m_per_s": 4.12, "resistivity_times_mean_free_path_1e-16_ohm_m2": 22.1, "lowest_plasma_frequency_eV": 3.26, "highest_plasma_frequency_eV": 3.45, "resistivity_times_mean_free_path_along_best_axis_1e-16_ohm_m2": 19.8, "resistivity_times_mean_free_path_along_worst_axis_1e-16_ohm_m2": 23.6}, "structure": {"cell": {"a": 4.344, "b": 7.167, "c": 12.818}, "sites": [["Zr", "4e", 0, 0.25, 0.1783], ["Zr", "4e", 0, 0.25, 0.4845], ["Ti", "4e", 0, 0.25, 0.8376], ["Ir", "4a", 0, 0, 0], ["Ir", "8h", 0, 0.0389, 0.6683]], "relaxed_in": "r²SCAN", "starting_structure": "a calculated one from the Alexandria database"}, "ground_state": {"method": "r²SCAN", "program": "dft", "energy_above_hull_meV_per_atom": 75, "magnetic_order": "antiferromagnetic"}, "notes_on_the_results": {"notes": ["The plasma frequency is 3.45 eV along b, 3.30 along c and 3.26 along a, with a root mean square of 3.34. On their own k-mesh, these sums have 0.42 states per eV and atom at the Fermi level.", "The resistivity times λ is 19.8 × 10⁻¹⁶ Ω m² along b, 23.4 along a and 23.6 along c, with a harmonic mean of 22.1.", "A check of the slopes at some points suggests that the interpolation makes the plasma frequency about 5% too low.", "The remaining notes are on the crystal's structure and ground state.", "The crystal lies 75 meV per atom above another structure of this formula, one built by analogy with a form of HfZr₂Ir₃, in space group Immm.", "DFT often gives a metal weak moments that the real one lacks, so this one's may not be real."]}, "run_times": {"this_property": ["r²SCAN single point with band energies, 61 runs (24 atoms, 240 k-points, spin-polarised): from 2.1 min (bands at 64 k-points) to 7.4 min (bands at 275 k-points) on 16 vCPUs (Intel Xeon), summing to 4.3 h.", "BoltzTraP2, band interpolation and Boltzmann transport, 4 runs (24 atoms, 22 bands): from 5 s (396 irreducible k-points) to 13 s (1,102 irreducible k-points) on 4 vCPUs (AMD EPYC), summing to 30 s.", "BoltzTraP2, band interpolation and Boltzmann transport, 2 runs (24 atoms, 22 bands): 40 s (3,249 irreducible k-points) and 3.9 min (8,816 irreducible k-points) on 32 vCPUs (AMD EPYC).", "Together these used 72 vCPU-hours."]}}